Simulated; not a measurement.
{"fragment": "CH3Cl", "formula": "CH3Cl", "face": "tetragonal MoSi₂(112)", "about": "Part of a network of reactions for the thermal atomic layer deposition of MoSi2 on itself. The slab was cut from the crystal at rev-vdW-DF2's lattice (a = 3.215, c = 7.867 Å), and is 8.3 Å thick, with its lowest 57% of atoms held and Si outermost. In rev-vdW-DF2 it had the lowest surface energy of 19 endings of 9 low-index faces that aren't polar, each in its smallest cell, at chemical potentials midway between those of the film's equilibria with its two neighbouring solids. In rev-vdW-DF2's tests of this slab with Cl, CO and an adatom, a finer k-mesh than the energies' moved an energy of adsorption by up to 0.02 eV (1.8%), a wider cell (where the site was the same) by 0.03 eV (2.3%), and more held layers by 0.09 eV (7.4%), where the percentages are of those energies' mean size. Its outer atoms shift off their symmetric places, in patterns that lie within 0.02 eV a cell of one another. The film is taken to be this form of the crystal, though it may grow in another, or be amorphous.", "method": "Plane-wave PAW DFT. rev-vdW-DF2 made the structures and vibrations, from starts that learned potentials proposed, and r²SCAN+rVV10, optB88-vdW and RPBE are single points on those structures. optB88-vdW is close kin to rev-vdW-DF2, so their agreement shows little, and RPBE has no dispersion, so it binds large fragments too weakly. A star marks what is adsorbed. Each fragment is alone in its cell on a clean face, where a film that grows is crowded and rough. Energies are electronic, with no zero-point energy unless they say so. The slab is Mo24Si60, with its lowest 48 atoms held, in a cell of 1.24 nm² by 25 Å, with a dipole correction. Its k-mesh is 2×2 shifted for structures and 3×3 for energies, which are extrapolated from a Gaussian smearing of 0.2 eV. Each energy had a search for lower electronic states. rev-vdW-DF2's also tested for a magnet, and the other methods have spin only where it found one. Free molecules and solids were relaxed in rev-vdW-DF2 too, in cells and meshes of their own, and each method has one cutoff for them and the slab. Atoms count as bonded within 1.22 times the sum of their covalent radii plus 0.1 Å, and hollows of different stacking aren't told apart. Wavenumbers are with the slab held still, so by the reduced mass the stretch of a bond to one of its atoms is too low, by up to about half where that atom is much the lighter.", "search": "The learned potential PET-MAD relaxed 40 starts, which were made by docking it at random sites. It then tried 16 changes to the lowest. Another learned potential relaxed 96 more starts. DFT relaxed 5 of the proposed structures.", "known_errors": ["Against 9 binding energies of H, O and small molecules on Ru, Rh and Ir, derived from measurements, the mean absolute error was 0.33 eV (29% of the mean size) in rev-vdW-DF2, 0.49 (43%) in r²SCAN+rVV10, 0.33 (29%) in optB88-vdW and 0.29 (25%) in RPBE. In rev-vdW-DF2, all of them were too strong. RPBE's error is mostly that of NH₃ and two alkanes, which it binds too weakly or not at all. In rev-vdW-DF2, 7 differences between them of over 0.2 eV (0.61 on average) were 25% off, and 100% had the right sign. So rev-vdW-DF2 missed our pass mark (0.2 eV and 25%, with differences under 50% off and 85% right in sign). Trends between faces are barely tested. No measured case had a halogen, a precursor or a large ligand, or was on Mo or a compound.", "A random 75 early fragments were searched again, about three times as hard and from another seed. In rev-vdW-DF2 that found a state over 0.1 eV lower (3% of a mean formation energy) in 6 of them, by at most 0.8 eV. The larger ones among them had had about 50 to 65 starts on PET-MAD, where later ones have 112."], "adsorption_energy_eV": {"reaction": "CH3Cl(g) → CH3Cl*", "rev-vdW-DF2": -0.36, "r²SCAN+rVV10": -0.4, "optB88-vdW": -0.4, "RPBE": 0.07, "range": "0.47 eV, 153% of their mean size (0.04 eV without RPBE)", "signs": "differ, but only by RPBE's"}, "formation_energy_eV": {"reaction": "CH4(g) + HCl(g) → CH3Cl* + H2(g)", "rev-vdW-DF2": 0.48, "r²SCAN+rVV10": 0.54, "optB88-vdW": 0.42, "RPBE": 1.0, "range": "0.58 eV, 95% of their mean size (0.12 eV without RPBE)", "signs": "agree"}, "desorption": {"about": "Whole, by detailed balance with an ideal gas, assuming that every collision sticks with no barrier, on 15 sites a nm². It may react sooner. The adsorbate's atoms vibrate harmonically on a rigid slab, with imaginary modes and those under 50 cm⁻¹ raised to that, which understates the entropy of what is loosely bound.", "°C": [200, 300, 400], "rev-vdW-DF2_zero_point_change_on_adsorbing_eV": 0.02, "free_energy_of_adsorption_at_10_Pa_eV": {"rev-vdW-DF2": [0.66, 0.86, 1.05], "r²SCAN+rVV10": [0.62, 0.82, 1.01], "optB88-vdW": [0.62, 0.82, 1.02]}, "log10_rate_constant_per_s": {"rev-vdW-DF2": [11.1, 11.5, 11.9], "r²SCAN+rVV10": [10.7, 11.2, 11.6], "optB88-vdW": [10.7, 11.2, 11.6], "range": [0.4, 0.3, 0.3]}, "unbound_at_this_structure_or_too_weakly_bound_for_a_rate_in": ["RPBE"]}, "in_rev-vdW-DF2": {"bonded": "no bond to the slab", "bonds_to_the_slab_Å": "none, and the nearest contact is 2.82 Å", "own_bonds_Å": {"C1–H2": 1.1, "C1–H3": 1.09, "C1–H4": 1.09, "C1–Cl5": 1.8}, "bader_charge_e": 0.02, "bader_charges_e": {"C1": 0.11, "H2": 0.06, "H3": 0.06, "H4": 0.06, "Cl5": -0.27}, "work_function_eV": {"clean": 4.58, "with_it": 4.16}, "largest_move_of_a_slab_atom_Å": 0.08, "wavenumbers_cm-1": "31 38 46 61 70 138 674 996 1002 1322 1413 1419 2958 3058 3086", "structure_Å": "C1 0.00 0.00 2.87; H2 0.77 0.33 2.16; H3 0.28 0.24 3.90; H4 -0.98 0.42 2.61; Cl5 -0.12 -1.79 2.74"}, "run_times": ["a search for a fragment's poses with the learned potential PET-MAD (89 atoms): 195 s on 16 vCPUs (AMD EPYC).", "relaxations with a learned potential, and not DFT (89 atoms): 23 s on one shared H100.", "rev-vdW-DF2 relaxation of a slab, 6 runs (84 to 89 atoms): 23 to 337 s each on 16 vCPUs (AMD EPYC, Intel Xeon).", "rev-vdW-DF2 single point on a slab, with a search for lower electronic states, 3 runs (84 to 89 atoms): 16 to 222 s each on 16 vCPUs (AMD EPYC).", "r²SCAN+rVV10 single point on a slab, with a search for lower electronic states, 2 runs (84 to 89 atoms): 92 to 153 s each on 16 vCPUs (AMD EPYC).", "optB88-vdW single point on a slab, with a search for lower electronic states, 2 runs (84 to 89 atoms): 29 to 69 s each on 16 vCPUs (AMD EPYC).", "RPBE single point on a slab, with a search for lower electronic states, 2 runs (84 to 89 atoms): 41 to 48 s each on 16 vCPUs (AMD EPYC).", "rev-vdW-DF2 force constants of an adsorbate by finite differences in the DFT code (89 atoms): 482 s on 16 vCPUs (AMD EPYC)."]}